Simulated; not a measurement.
{"fragment": "Ru(acac)3", "formula": "RuC15H21O6", "covered_by": "CO*, 10 in the cell, or 5.9 a nm²", "abbreviations": {"acac": "acetylacetonate, C5H7O2"}, "face": "Ru(10-15)", "about": "Part of a network of reactions for the thermal atomic layer deposition of Ru on itself. The slab was cut from the crystal at rev-vdW-DF2's lattice (a = 2.711, c = 4.276 Å), and is 7.2 Å thick, with its lowest 50% of atoms held. It has narrow (0001) terraces, between steps of both close-packed sorts. In rev-vdW-DF2's tests of this slab with Cl, CO and an adatom, a finer k-mesh than the energies' moved an energy of adsorption by up to 0.01 eV (0.6%), a wider cell (where the site was the same) by 0.01 eV (0.6%), and more held layers by 0.13 eV (7.0%), where the percentages are of those energies' mean size.", "method": "Plane-wave PAW DFT in our DFT code. rev-vdW-DF2 made the structures and vibrations, from starts that learned potentials proposed, and r²SCAN+rVV10, optB88-vdW and RPBE are single points on those structures. optB88-vdW is close kin to rev-vdW-DF2, so their agreement shows little. RPBE has no dispersion, so it binds large fragments too weakly, to the slab and to each other. A star marks what is adsorbed. Energies are electronic, with no zero-point energy unless they say so. PET-MAD ran with D3 dispersion. The slab is Ru100, with its lowest 50 atoms held, in a cell of 1.69 nm² by 30 Å, with a dipole correction. Its k-mesh is 2×2 shifted for structures and 2×2 shifted for energies, which are extrapolated from a Gaussian smearing of 0.2 eV. Each energy had a search for lower electronic states. rev-vdW-DF2's also tested for a magnet, and the other methods have spin only where it found one. In a bond or a structure the slab's atoms are marked (s) and the layer's (l), and z is from the slab's highest atom under the layer alone. Atoms count as bonded within 1.22 times the sum of their covalent radii plus 0.1 Å, and hollows of different stacking aren't told apart. Wavenumbers are with the slab held still, so by the reduced mass the stretch of a bond to one of its atoms is too low, by up to about half where that atom is much the lighter. The layer is held still too, so the stretch of a heavy atom's bond to one of its light atoms can be several times too low. The layer's copies are spectators, and whatever the equation names is added to them. Every structure has that same count, which stay whole on the slab but are arranged anew, and its energy is taken against the layer alone, as its own search arranged it, which needn't be the lowest way. What is added can squeeze the spectators into the rest of a small cell, which can cost more than on a wide face at this coverage. Only a metal atom that is added, bare or in a complex, may bond to spectators, and not if one of its ligands is their like. Any other bond to one counts as another species, and so as another step. Whether such a layer would form, or last at a process's temperature, isn't tested here.", "the_layer_alone_in_rev-vdW-DF2": {"copies_by_their_bonds": {"C to 2 Ru": 10}}, "known_errors": ["Against 9 binding energies of H, O and small molecules on Ru, Rh and Ir, derived from measurements, the mean absolute error was 0.33 eV (29% of the mean size) in rev-vdW-DF2, 0.49 (43%) in r²SCAN+rVV10, 0.33 (29%) in optB88-vdW and 0.29 (25%) in RPBE. In rev-vdW-DF2, all of them were too strong. RPBE's error is mostly that of NH₃ and two alkanes, which it binds too weakly or not at all. In rev-vdW-DF2, 7 differences between them of over 0.2 eV (0.61 on average) were 25% off, and 100% had the right sign. So rev-vdW-DF2 missed our pass mark (0.2 eV and 25%, with differences under 50% off and 85% right in sign). Trends between faces are barely tested. No measured case had a halogen, a precursor or a large ligand, or was on Mo or a compound.", "In all 26 whole reactions that were checked against tabulated enthalpies (of metal halides, carbonyls and RuO₄), all four methods put the way from the gaseous precursor to the film too far uphill, by a mean 1.6 to 1.9 eV a molecule (47% to 57% of the mean size). Their spread doesn't show this error, and how it's shared among the steps is unknown.", "That check is of clean faces. Among spectators only two values were checked, water's binding among O on Ru and CO's barrier to burning among O on Rh (with 0.44 of a layer, against the measured 0.5), and the mean absolute error was 0.18 eV (20% of the mean size) in rev-vdW-DF2, 0.33 (37%) in r²SCAN+rVV10, 0.18 (21%) in optB88-vdW and 0.27 (30%) in RPBE. These are too few for a pass.", "A lower arrangement may exist. A fragment that is no step's reactant has seldom had such a start.", "Of 161 random states and tops on covered faces, a search twice as long from another seed found one lower by over 0.1 eV for 29 (18%), by 1.12 eV at most, and only a higher one for 25. It found one for 1 of the 2 that had none.", "In 14 random cases with no spin in the narrower cells, VASP's r²SCAN+rVV10 gave the saddles' heights over their two ends within 0.008 eV of this program's on average (1.0% of their mean size), and 0.04 eV at worst."], "search": "The learned potential PET-MAD relaxed 56 starts, and then 48 changes to the lowest. The starts brought the free molecule down onto the layer or into a hole in it, or took its poses from the clean face, so a lower form may lie behind a barrier. One more had DFT's state on the clean face, held while the spectators settled. Another learned potential relaxed the lowest again. DFT relaxed 7 of the proposed structures. The given state is from one that was taken from the path of a step.", "reaction": "Ru(acac)3(g) → Ru(acac)3*", "its_energy_eV": {"covered": {"rev-vdW-DF2": -4.14, "r²SCAN+rVV10": -5.19, "optB88-vdW": -4.06, "RPBE": 2.42, "range": "7.61 eV, 193% of their mean size (1.13 eV without RPBE)", "signs": "differ, but only by RPBE's"}, "clean": {"rev-vdW-DF2": -5.6, "r²SCAN+rVV10": -6.42, "optB88-vdW": -5.63, "RPBE": -1.45}}, "rise_from_the_clean_face_eV": {"rev-vdW-DF2": 1.46, "r²SCAN+rVV10": 1.23, "RPBE": 3.87, "signs": "agree"}, "in_rev-vdW-DF2": {"bonded": "Ru to 3 Ru; O to 1 Ru (×5); C to 1 Ru (×6); H to 1 Ru", "bonded_on_the_clean_face": "Ru to 2 Ru; O to 1 Ru (×4); C to 1 Ru (×3); C to 2 Ru", "bonds_to_the_slab_Å": {"Ru1–Ru(s)": [2.56, 2.9, 3.08], "O15–Ru(s)": [2.08], "C20–Ru(s)": [2.35], "O21–Ru(s)": [2.18], "C22–Ru(s)": [2.21], "C24–Ru(s)": [2.31], "C25–Ru(s)": [2.37], "H27–Ru(s)": [1.84], "O29–Ru(s)": [2.11], "O35–Ru(s)": [2.12], "C36–Ru(s)": [2.16], "C38–Ru(s)": [2.27], "O43–Ru(s)": [2.04]}, "own_bonds_Å": {"C2–C6": 1.51, "Ru1–O7": 2.05, "C6–O7": 1.29, "C6–C8": 1.41, "C8–C10": 1.4, "C10–C11": 1.49, "Ru1–O15": 2.04, "C10–O15": 1.31, "C16–C20": 1.5, "Ru1–O21": 2.04, "C20–O21": 1.38, "C20–C22": 1.42, "C22–C24": 1.44, "C24–C25": 1.47, "C25–H27": 1.25, "Ru1–O29": 2.08, "C24–O29": 1.37, "C30–C34": 1.5, "C34–O35": 1.25, "C34–C36": 1.46, "C36–C38": 1.45, "C38–C39": 1.5, "Ru1–O43": 2.16, "C38–O43": 1.39}, "bader_charge_e": -0.82, "bader_charges_e": {"Ru1": 1.14, "C2": 0.02, "C6": 0.74, "O7": -1.07, "C8": -0.02, "C10": 0.66, "C11": 0.02, "O15": -1.09, "C16": 0.03, "C20": 0.46, "O21": -1.02, "C22": -0.09, "C24": 0.46, "C25": -0.07, "O29": -1.03, "C30": 0.01, "C34": 0.88, "O35": -1.09, "C36": -0.14, "C38": 0.44, "C39": 0.05, "O43": -0.99}, "work_function_eV": {"the_layer_alone": 6.59, "with_it": 4.2}, "wavenumbers_cm-1": "44 52 64 69 86 101 104 113 122 126 136 152 171 181 183 191 196 204 216 230 236 241 247 252 265 267 272 276 278 289 297 317 342 349 387 397 416 426 434 455 465 492 498 515 518 546 552 565 597 605 632 638 641 672 777 782 817 847 851 876 912 915 925 944 961 965 984 993 995 996 1000 1007 1008 1011 1016 1093 1117 1153 1185 1186 1187 1235 1261 1269 1280 1324 1334 1345 1347 1349 1352 1359 1384 1396 1401 1409 1412 1413 1419 1421 1422 1425 1433 1445 1482 1483 1525 1550 1573 2894 2915 2924 2938 2952 2980 2985 3004 3017 3024 3031 3039 3047 3055 3056 3065 3076 3083 3118 3123", "to_the_nearest_spectators_Å": ["H31–O(l) 2.35", "H18–O(l) 2.54", "H17–C(l) 2.58"]}, "run_times": ["a search for a fragment's layers with the learned potential PET-MAD (170 atoms): 7,143 s on 16 vCPUs (AMD EPYC).", "anneals by molecular dynamics, and relaxations with a learned potential, and not DFT (120 atoms): 60 s on one shared H100.", "relaxations with a learned potential, and not DFT, 2 runs (120 to 163 atoms): 2 s each on one shared H100.", "rev-vdW-DF2 relaxation of a slab in our DFT code, 11 runs (120 to 163 atoms): 419 to 2,708 s each on 16 vCPUs (AMD EPYC, Intel Xeon).", "rev-vdW-DF2 single point on a slab in our DFT code, with a search for lower electronic states, 7 runs (120 to 163 atoms): 111 to 3,082 s each on 16 vCPUs (AMD EPYC, Intel Xeon).", "a search for a fragment's poses with the learned potential PET-MAD (143 atoms): 3,993 s on 16 vCPUs (Intel Xeon).", "a search for a fragment's poses among spectators with the learned potential PET-MAD (163 atoms): 2,916 s on 16 vCPUs (Intel Xeon).", "a search for spectators' places around a held fragment with the learned potential PET-MAD (163 atoms): 206 s on 16 vCPUs (Intel Xeon).", "r²SCAN+rVV10 single point on a slab in our DFT code, with a search for lower electronic states, 4 runs (120 to 163 atoms): 340 to 5,682 s each on 16 vCPUs (AMD EPYC, Intel Xeon).", "optB88-vdW single point on a slab in our DFT code, with a search for lower electronic states, 4 runs (120 to 163 atoms): 106 to 4,613 s each on 16 vCPUs (AMD EPYC, Intel Xeon).", "RPBE single point on a slab in our DFT code, with a search for lower electronic states, 4 runs (120 to 163 atoms): 73 to 957 s each on 16 vCPUs (AMD EPYC, Intel Xeon).", "rev-vdW-DF2 force constants of an adsorbate by finite differences in our DFT code, 8 runs (163 atoms): 1,448 to 3,638 s each on 16 vCPUs (AMD EPYC, Intel Xeon).", "rev-vdW-DF2 relaxation with a molecule's height held in our DFT code, with the learned potential PET-MAD choosing the steps (163 atoms): 1,409 s on 16 vCPUs (Intel Xeon)."]}